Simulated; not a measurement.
{"formula": "Li2AgP4O12", "space_group": "P-1", "property": "refractive index and optical absorption", "method": {"name": "r²SCAN by independent particles, moved to HSE06's gap, without excitons, local fields, phonons or spin–orbit coupling", "program": "dft", "known_error": "We have no test on magnets, and in our tests on 54 other crystals with direct gaps over 1.2 eV, it missed the refractive index measured below the gap by 3% on average."}, "notes": ["The onsets share the error of HSE06's gap. We have no test on such magnets, and in our tests on 44 magnetic insulators of 3d metals HSE06 missed the measured gap by 0.7 eV on average.", "The remaining notes are on the crystal's structure and ground state.", "r²SCAN can choose the wrong magnetic order, or give one to a crystal that really has none."], "caution": "Some of these results are doubtful; see the notes after them.", "structure": {"cell": {"a": 5.177, "b": 7.131, "c": 7.178, "alpha": 107.04, "beta": 94.04, "gamma": 108.88}, "sites": [["Li", "2i", 0.3449, 0.2833, 0.44], ["Ag", "1a", 0, 0, 0], ["P", "2i", 0.1418, 0.5805, 0.7734], ["P", "2i", 0.335, 0.7898, 0.2039], ["O", "2i", 0.0406, 0.6499, 0.2327], ["O", "2i", 0.0406, 0.2898, 0.2157], ["O", "2i", 0.304, 0.9953, 0.2086], ["O", "2i", 0.3024, 0.5571, 0.612], ["O", "2i", 0.3523, 0.6677, 0.9805], ["O", "2i", 0.4276, 0.1963, 0.6617]], "relaxed_in": "r²SCAN", "starting_structure": "a guess, made by putting other elements into another crystal's structure, and relaxing or resizing it with learned potentials"}, "values": {"refractive_index_at_long_wavelengths": 1.68, "electronic_permittivity": 2.81, "refractive_index_at_589_nm": 1.74, "refractive_index_at_589_nm_by_polarisation": {"at 49° from a": 1.58, "at 47° from c": 1.73, "at 38° from b": 1.9}, "birefringence_at_long_wavelengths": 0.219, "birefringence_at_589_nm": 0.322, "abbe_number": null, "onset_of_direct_absorption_at_1_per_μm_eV": 2.51, "onset_above_band_gap_eV": 0.03, "onset_of_direct_absorption_at_10_per_μm_eV": 2.51, "direct_absorption_at_589_nm_per_μm": 0, "efficiency_of_an_ideal_solar_cell_0.5_μm_thick_by_direct_absorption_percent": 3.3}, "ground_state": {"method": "r²SCAN", "program": "dft", "energy_above_hull_meV_per_atom": 0, "magnetic_order": "antiferromagnetic"}, "notes_on_the_results": {"notes": ["Every transition is moved up by 1.42 eV, which makes the least direct gap 2.51 eV, as in HSE06. The band gap in HSE06 is 2.47 eV, and without phonons nothing is absorbed between the two.", "The transition across r²SCAN's least direct gap is weak: its Kane energy 2|p|²/m is 0.06 eV, as a mean over polarisations. No transition at that point up to 3.0 eV higher has a mean Kane energy of 1 eV. But absorption is strong just above that gap, so the transition across the least direct gap doesn't describe the edge.", "Up to 10 eV, the mean ε₂, smoothed by 0.1 eV, has peaks of 2.5 at 3.6 eV, 0.75 at 4.9 eV and 0.39 at 6.3 eV.", "The mean index doesn't rise from 656 nm to 486, where it is 1.72 and 1.48, so it has no Abbe number.", "Sunlight (AM1.5G) offers 6.5 mA/cm² above the band gap of 2.47 eV, of which a film 500 nm thick on a mirror, with no reflection at its front, absorbs 1.7. With only the radiative loss of a perfect absorber with that gap, a film's efficiency would be 3.3%. That is as uncertain as the absorption near the edge.", "The shift exceeds the gap that it corrects, so the strength of the absorption near the edge is uncertain. Where that absorption is strong, the index is uncertain too, even at long wavelengths. In a magnet one shift for all transitions is crude, and those within an ion's own shell, which colour many such crystals, are missing. Local fields, which are strong in a molecule or a molecular ion, would lower the index most along its bonds, and can halve the birefringence.", "The remaining notes are on the crystal's structure and ground state.", "Without a U, the gap in r²SCAN of a compound with moments on an open d shell can be several times too narrow."]}, "run_times": {"this_property": ["HSE06 single point with band energies (38 atoms, 18 k-points, bands at 7 k-points, spin-polarised): 1.7 min on 16 vCPUs (Intel Xeon).", "r²SCAN single point with independent-particle optics (38 atoms, 105 k-points, 222 bands, k·p interpolation between the k-points, spin-polarised): 3.8 min on 16 vCPUs (Intel Xeon).", "r²SCAN single point with independent-particle optics (38 atoms, 105 k-points, 1 k-point for the optics, 48 empty bands, spin-polarised): 1.8 min on 16 vCPUs (Intel Xeon).", "Together these used 1.9 vCPU-hours."]}}